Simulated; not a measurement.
{"material": "amorphous As₂₅Ga₁₃Se₆₂", "family": "infrared chalcogenide glasses", "design": {"base": "Se", "second": "Ga", "second_percent": 13, "third": "As", "third_percent": 25, "fourth": null, "fourth_percent": 0}, "nominal_atomic_percent": {"As": 25.0, "Ga": 13.0, "Se": 62.0}, "method": "One cell of this glass, which learned potentials quenched from the melt and DFT then relaxed. One cell's values scatter about the glass's. The melts were cooled under a load, which was chosen to bring six trial glasses near their measured densities. So fast a quench leaves more disorder than a real glass has, and the composition may really crystallise or unmix. VASP then calculated the cells in r²SCAN+rVV10 at one k-point, without spin. A cell counts as relaxed if no force is over 0.15 eV/Å. A learned potential proposes how the ions follow a strain or a field, and directions in which it slides are pinned. That can leave one cell's modulus a fifth too high. The moduli are Voigt's averages, an upper bound. Neighbours are counted within 0.4 Å of the sum of their covalent radii but not across four-membered rings, and their means are over the atoms. The mean bond length averages each kind of bond's median. The formation energy is from the elements' crystals and molecules, whose runs had their own cutoff and k-meshes, with no correction. The electrons' responses are plain r²SCAN's. The spectrum is of independent electrons on a finer mesh, with the empty bands raised by HSE06's shift. Tauc's line is fitted where α is 100,000 to 400,000 per cm. The index is at 1550 nm, from that spectrum alone. The index leaves out the defects' absorption, below the Tauc gap or under 0.25 eV in r²SCAN. A nearly gapless cell's index can be a fifth from the others'.", "check_against_measurements": {"summary": "Against measurements on chalcogenide films and glasses, this method's mean error, and its root-mean-square error in a change, were: density 3% low and 4% (32 cases, and 1 with no value); Young's modulus 14% low and 20% (32 cases); index 7% high and 11% (18 cases); dielectric constant κ 4% high and 24% (8 cases, and 2 with no value); Tauc gap 22% low and 29% (27 cases). Over amorphous materials of all sorts, they were 1% high and 2% for 50 bond lengths, and 1% high and 13% for 53 coordination numbers. Between like materials the Tauc gap did no better than predicting no change. There were too few cases to judge dielectric constant κ. No formation energy or thermal conductivity was compared.", "properties": {"density": {"bar": "met", "least_change_taken_as_resolved": "10%"}, "Young's modulus": {"bar": "missed, with an error in a change of 20%, against a bar of 13% and 44% for predicting no change", "least_change_taken_as_resolved": "22%"}, "refractive index": {"bar": "missed, with an error in a change of 11%, against a bar of 3.5% and 22% for predicting no change", "least_change_taken_as_resolved": "13%"}, "mean bond length": {"bar": "missed, with an error in a change of 2.7% among films, against a bar of 2% and 22% for predicting no change", "least_change_taken_as_resolved": "4%"}, "mean coordination number": {"bar": "missed, with an error in a change of 13% (15% among films), against a bar of 10% and 69% for predicting no change", "least_change_taken_as_resolved": "17%"}}, "failed": {"Tauc gap, between like materials": "an error in a change of 29%, against a bar of 9% and 24% for predicting no change"}}, "atoms_in_the_cell": {"As": 25, "Ga": 13, "Se": 62}, "density_g_per_cm3": 4.541, "youngs_modulus_gpa": 21.645, "mean_coordination": 2.6, "mean_bond_length_angstrom": 2.424, "formation_energy_ev_per_atom": -0.193, "bulk_modulus_gpa": 18.242, "shear_modulus_gpa": 8.311, "failures": [], "structure_from_the_learned_potential": {"cubic_cell_side_angstrom": 14.006, "positions_angstrom": {"As": [[6.634, 5.018, 2.313], [0.281, 0.815, 8.49], [0.127, 0.148, 5.283], [8.279, 3.565, 6.871], [11.013, 7.532, 8.741], [10.895, 10.112, 11.264], [9.623, 13.31, 10.836], [12.506, 8.199, 5.619], [6.038, 1.29, 1.167], [12.566, 3.968, 7.53], [7.411, 11.998, 5.39], [3.385, 9.947, 11.513], [3.004, 7.309, 2.449], [6.262, 11.775, 2.091], [0.942, 10.297, 7.765], [8.065, 6.776, 4.965], [4.045, 6.154, 12.217], [0.789, 4.321, 12.734], [3.659, 4.121, 4.102], [3.314, 13.028, 4.373], [10.259, 2.008, 8.906], [3.097, 0.747, 2.569], [4.363, 13.312, 10.26], [4.304, 11.382, 6.766], [4.015, 11.096, 2.99]], "Ga": [[11.985, 5.034, 1.348], [11.428, 3.712, 12.057], [1.134, 9.056, 0.598], [12.166, 11.303, 0.448], [10.083, 11.03, 3.895], [11.852, 8.313, 2.219], [4.043, 2.733, 11.226], [8.803, 9.73, 0.655], [5.718, 5.035, 8.474], [12.589, 1.475, 1.057], [2.339, 4.824, 8.821], [9.174, 2.708, 0.866], [10.625, 2.375, 4.21]], "Se": [[5.549, 4.667, 10.951], [13.972, 12.262, 1.675], [13.83, 3.503, 1.198], [12.75, 8.977, 0.055], [9.734, 3.847, 10.336], [7.637, 3.688, 13.3], [6.37, 9.821, 0.759], [6.273, 2.738, 7.883], [1.489, 9.138, 2.978], [0.887, 12.798, 9.719], [11.26, 5.771, 13.229], [10.815, 1.734, 13.397], [5.566, 0.898, 11.575], [2.065, 5.913, 4.156], [12.335, 10.104, 3.912], [8.753, 9.956, 12.283], [3.871, 6.098, 7.53], [12.653, 3.16, 5.299], [4.333, 4.484, 1.797], [5.174, 13.139, 0.438], [11.284, 9.437, 7.283], [9.999, 4.163, 2.594], [11.592, 0.532, 3.022], [1.221, 11.979, 4.883], [8.239, 0.687, 1.744], [2.706, 2.942, 13.209], [11.615, 0.568, 10.287], [5.292, 1.183, 3.474], [2.262, 13.527, 11.437], [7.287, 8.034, 6.931], [9.723, 12.591, 5.681], [1.894, 2.487, 3.69], [2.756, 10.585, 13.757], [9.559, 7.886, 1.929], [8.395, 0.478, 9.105], [4.588, 9.795, 4.945], [0.778, 8.346, 6.394], [13.567, 3.092, 11.114], [1.963, 6.058, 10.932], [7.997, 9.924, 4.286], [1.857, 1.058, 6.703], [6.308, 7.191, 3.326], [2.845, 2.527, 9.212], [7.669, 6.486, 8.635], [0.673, 4.92, 7.095], [11.119, 5.888, 6.95], [3.273, 9.759, 8.246], [12.77, 13.478, 7.155], [12.932, 6.427, 3.042], [0.323, 0.043, 0.208], [13.286, 7.294, 9.659], [9.988, 11.722, 1.514], [9.952, 11.379, 9.443], [1.86, 6.773, 0.389], [6.832, 4.799, 5.418], [12.072, 12.034, 12.198], [13.981, 9.463, 9.947], [7.192, 5.828, 0.116], [5.33, 11.373, 11.363], [5.081, 8.187, 11.455], [6.582, 11.397, 7.633], [8.694, 1.673, 5.457]]}}, "structure_relaxed_by_dft": {"cubic_cell_side_angstrom": 14.106, "positions_angstrom": {"As": [[6.652, 5.018, 2.394], [0.236, 0.918, 8.526], [13.975, 0.272, 5.248], [8.428, 3.561, 7.053], [11.114, 7.43, 8.807], [10.985, 10.222, 11.351], [9.836, 13.476, 10.925], [12.526, 8.236, 5.675], [5.953, 1.289, 1.088], [12.786, 3.932, 7.567], [7.37, 11.991, 5.35], [3.484, 9.746, 11.598], [3.333, 7.223, 2.352], [6.002, 11.779, 1.945], [0.84, 10.391, 7.799], [8.214, 6.814, 5.059], [4.107, 5.976, 12.422], [0.922, 4.405, 12.702], [3.611, 4.177, 4.233], [2.991, 13.125, 4.452], [10.393, 2.165, 9.045], [2.891, 0.785, 2.554], [4.326, 13.261, 10.308], [4.298, 11.51, 6.837], [3.749, 11.091, 3.133]], "Ga": [[12.121, 5.052, 1.524], [11.574, 3.727, 12.287], [1.225, 9.176, 0.554], [12.299, 11.428, 0.404], [10.159, 11.205, 3.837], [11.89, 8.425, 2.242], [4.089, 2.616, 11.222], [8.884, 9.891, 0.597], [5.816, 5.055, 8.654], [12.71, 1.477, 1.131], [2.465, 4.741, 8.83], [9.244, 2.694, 0.951], [10.739, 2.397, 4.259]], "Se": [[5.615, 4.547, 11.077], [14.1, 12.375, 1.636], [13.953, 3.514, 1.293], [12.916, 9.076, 0.12], [9.92, 3.991, 10.528], [7.838, 3.736, 13.397], [6.388, 9.902, 0.646], [6.37, 2.755, 7.986], [1.896, 9.395, 2.939], [0.859, 12.964, 9.678], [11.478, 5.78, 13.47], [10.907, 1.728, 13.578], [5.598, 0.745, 11.573], [2.306, 6.187, 4.282], [12.359, 10.181, 3.992], [8.8, 10.252, 12.344], [3.997, 6.185, 7.721], [12.786, 3.186, 5.276], [4.275, 4.579, 1.917], [5.028, 13.238, 0.329], [11.216, 9.351, 7.36], [10.064, 4.185, 2.679], [11.575, 0.521, 3.032], [0.939, 12.112, 4.932], [8.14, 0.727, 1.804], [2.768, 2.937, 13.209], [11.805, 0.7, 10.373], [5.131, 1.206, 3.36], [2.218, 13.609, 11.446], [7.299, 7.998, 7.021], [9.64, 12.806, 5.628], [1.772, 2.552, 3.749], [2.692, 10.743, 13.658], [9.602, 8.003, 1.845], [8.539, 0.592, 9.234], [4.716, 9.946, 4.985], [0.712, 8.458, 6.4], [13.681, 3.158, 11.207], [2.06, 5.972, 11.001], [8.168, 9.968, 4.271], [1.722, 1.144, 6.566], [6.433, 7.183, 3.401], [2.998, 2.441, 9.14], [7.787, 6.461, 8.705], [0.775, 4.936, 7.131], [11.268, 5.811, 6.975], [3.223, 9.949, 8.302], [12.689, 13.796, 7.207], [13.033, 6.579, 3.115], [0.336, 0.094, 0.193], [13.444, 7.305, 9.643], [10.087, 11.861, 1.463], [10.186, 11.579, 9.507], [1.876, 6.853, 0.471], [7.082, 4.741, 5.471], [12.254, 12.131, 12.242], [14.042, 9.5, 9.965], [7.138, 5.788, 0.165], [5.326, 11.295, 11.343], [5.222, 8.065, 11.97], [6.605, 11.381, 7.626], [8.796, 1.671, 5.517]]}}, "run_times": ["melt and quench on a learned NEP in LAMMPS, and an anneal on PET-MAD-S 1.6, 6 runs (100 atoms): 1,091 to 1,839 s each on 4 vCPUs (AMD EPYC).", "r²SCAN+rVV10 relaxation in VASP, 6 runs (100 atoms): 815 to 4,365 s each on 16 vCPUs (AMD EPYC).", "r²SCAN response to a field in VASP, with no result, 2 runs: 77 to 170 s each on 16 vCPUs (AMD EPYC, Intel Xeon).", "r²SCAN+rVV10 elastic constants in VASP, 5 runs (100 atoms): 1,145 to 1,749 s each on 16 vCPUs (AMD EPYC).", "HSE06 levels in VASP, 3 runs (100 atoms): 226 to 2,231 s each on 16 vCPUs (AMD EPYC).", "r²SCAN optical spectrum in VASP, 3 runs (100 atoms): 383 to 696 s each on 16 vCPUs (AMD EPYC).", "r²SCAN response to a field in VASP (100 atoms): 1,641 s on 16 vCPUs (AMD EPYC).", "r²SCAN+rVV10 force constants in VASP (100 atoms): 1,191 s on 16 vCPUs (AMD EPYC)."]}